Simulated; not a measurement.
{"film": "amorphous Ga–Zn oxide (Ga:Zn = 2:1)", "defect": "one added H", "method": "Plane-wave PAW DFT in VASP 6.6.1, with the potentials In_d, Ga_d_GW, Zn, O and H, at 450 eV, in a periodic amorphous cell of about 72 metal atoms, made self-consistent at the one k-point (¼, ¼, ¼). Each run begins with a rough one in PBEsol, which in a charged cell gives a BRMIX warning, as it starts from neutral atoms. Every run is a single point at a structure that r²SCAN relaxed in our DFT code, in a cell that a learned potential had quenched. A defect's structure is a minimum from a search about one site. It needn't be the lowest there, nor its charge the stable one. The cell has one defect for about 100 O, and a uniform background cancels any charge. Its O are matched to the perfect film's by the least movement, which also names any vacant site, and a distance from the defect is from the nearest of that site and its H. r²SCAN and LAK are meta-GGAs, and HSE06 is a screened hybrid. A shift is a core electron's binding energy, as XPS sees it, less its element's mean in the perfect cell. An initial-state shift has no hole, and is that of the depth of r²SCAN's 1s level, for the metals too. A shift with the hole comes from the cost in total energy of taking an electron from one atom's O 1s, In 3d, Ga 2p or Zn 2p shell and out of the cell, while the valence electrons relax, without spin, and the atoms and the other core electrons are held. That cost less the 1s level's depth is set against its mean over eight O, or two atoms of that metal, drawn at random from the perfect cell, and the difference is added to the initial-state shift. A defect's cell is aligned with the perfect one on the levels of the half of the atoms that lie furthest from the defect. The atoms described are any hydroxyl's O, the nearest metal to any H on metal and, where electrons are trapped, the nearby metal or pair of metals whose spheres gain most s electrons in r²SCAN. Beside an H, those must also match the metals that hold the electrons in our DFT code. If that leaves no O or no metal, the most changed one is added, which is that within 4 Å whose 1s level the defect moves most, up or down. In, Ga and Zn count as bonded to O within 2.65, 2.35 and 2.5 Å, and to H within 2.45, 2.2 and 2.25, and H to O within 1.3.", "film's_making": "The film is modelled by 8 cubic, periodic and stoichiometric cells of 168 atoms, with no surface and no hydrogen of their own. A learned potential cooled each from a melt, at 10 K/ps from 1,900 to 700 K, at no pressure. r²SCAN relaxed the cells to zero pressure, though a cube keeps a shear stress of about 1 GPa, and aged them: it put a vacancy (neutral, and +2) or a proton at each O, or a hydride beside each metal atom, relaxed, undid that and relaxed again, and kept any form that was over 0.04 eV lower with no O–O or metal–metal bond. A wider search can still find lower ones. A sputtered or ALD film isn't made so, and its structure may differ.", "known_errors": "An initial-state shift can have the wrong sign beside a defect: in our first 450 or so defects, r²SCAN's hole added 0.4 to 1.0 eV at a hydroxyl, and took 0.3 to 1.0 eV from a metal with trapped electrons, 0.2 ± 0.1 from a hydride's metal and 0.1 ± 0.2 from an O beside a vacancy. Beside a charged defect that was alone, with no free carriers, the shifts would be roughly 0.2 eV higher for each positive charge and lower for each negative one, which can be 100% of them, and that isn't added. The few drawn atoms leave the zero of the shifts with a hole unsure by about 0.04 eV, or 8% of a shift of 0.5 eV. In five defects' cells, a cutoff of 600 eV or four k-points moved r²SCAN's shifts by at most 0.01 eV, or 2% of their mean size. Between gases, such shifts were within about 5% of those of PySCF with all electrons, though each metal had only two or three gases. No larger cell was tried, and no second code has repeated a film.", "lab_check": "Against hydroxyls' measured O 1s shifts in eight crystalline hydroxides and oxyhydroxides, r²SCAN's were 14% (0.16 eV) off on average, mostly too small, which passes our bar of 25%. LAK's and HSE06's were 12% off. In amorphous InGaZnO₄, ZnGa₂O₄ and ZnAl₂O₄, seven separations of O 1s from a metal's line, less the same in that metal's own oxide, were 92% (0.23 eV) off in r²SCAN, which misses that bar, though the sources themselves scatter by 0.1 to 0.3 eV. The shifts of metal–metal bonds in GaSe and InSe had the right sign and were 33% too small, but are too few for a test. No shift at a vacancy or a hydride was checked.", "series": "XPS shifts: added H atoms in amorphous Ga–Zn oxide (Ga:Zn = 2:1)", "cell": {"name": "cell 8, site 77", "atoms_with_no_defect": "Ga48 Zn24 O96", "side_Å": 12.94, "film's_density_g/cm³": 5.08}, "charge": "+1", "hydrogen_is": "a hydroxyl", "atoms_within_4_Å_of_the_defect_or_described_below,_by_their_numbers_in_this_cell,_xyz_in_Å": "H 168: 0.00 0.00 0.00; O 93: 0.15 0.68 0.68; O 159: 1.10 -1.04 -1.16; O 131: -2.04 -0.99 -0.58; Zn 51: 1.49 1.88 -0.05; Ga 43: -1.15 0.68 2.05; Ga 28: 2.31 -1.11 0.31; Zn 54: -0.67 -1.90 -1.63; Ga 3: -2.49 0.79 -0.97; O 115: 1.25 -2.08 1.51; O 87: -2.41 1.56 0.71; O 77: -1.45 1.31 -2.41; O 99: 3.03 0.61 0.31; O 125: 1.66 2.10 -1.97; O 121: 0.14 0.01 3.35; O 150: -2.41 -0.67 2.30; Ga 1: -2.86 -1.79 0.92; Ga 15: 1.82 -1.16 -2.85; Zn 59: 0.42 1.65 -3.29; Zn 53: 0.76 -1.79 3.39; O 106: -1.27 2.41 2.87; O 75: 1.42 3.62 0.84", "about_this_form": ["The film doesn't go back once this defect is undone, so its changes include a lasting rearrangement."], "atoms": [{"line": "O 1s of atom 93", "is": "a hydroxyl's O", "neighbours_(and_how_many_O_each_metal_has)": "Ga at 1.89 Å (5 O), Zn at 1.95 Å (4 O); H at 0.968 Å", "from_the_defect_Å": 0.97, "in_the_perfect_film": "Ga at 1.84 Å (5 O), Zn at 1.90 Å (4 O), Zn at 1.93 Å (3 O)", "moved_from_there_Å": 0.21, "initial-state_shift_in_r²SCAN_eV": 0.3, "of_which_the_change_from_the_perfect_film_eV": 1.01, "shift_with_the_hole_eV": {"r²SCAN": 0.95, "LAK": 1.06, "HSE06": 0.95}}, {"line": "Ga 2p of atom 15", "is": "the most changed metal within 4 Å", "neighbours": "O at 1.81, 1.84, 1.84 and 1.89 Å; nearest metal Zn at 2.87 Å", "from_the_defect_Å": 3.58, "in_the_perfect_film": "O at 1.82, 1.83, 1.84 and 1.85 Å; nearest metal Ga at 3.01 Å", "moved_from_there_Å": 0.14, "initial-state_shift_in_r²SCAN_eV": 0.11, "of_which_the_change_from_the_perfect_film_eV": 0.27, "shift_with_the_hole_eV": {"r²SCAN": 0.11, "LAK": 0.09, "HSE06": 0.12}}], "other_atoms_within_4_Å": {"columns": "the atom (and its neighbours), its distance from the defect in Å, its initial-state shift in r²SCAN, and the change in that from the perfect film, in eV", "rows": ["O 159 (Ga2Zn) 1.91 0.21 -0.05", "O 131 (Ga2Zn) 2.34 0.42 0.01", "Zn 51 (4 O) 2.40 -0.36 0.08", "Ga 43 (5 O) 2.45 -0.12 0.24", "Ga 28 (4 O) 2.58 0.02 -0.12", "Zn 54 (5 O, was 3 O) 2.59 0.74 -0.04", "Ga 3 (4 O) 2.79 0.32 -0.02", "O 115 (Ga2Zn) 2.86 0.06 -0.27", "O 87 (Ga3) 2.96 -0.10 0.03", "O 77 (Ga2Zn) 3.10 0.04 -0.01", "O 99 (Ga2Zn) 3.10 0.03 -0.13", "O 125 (GaZn2) 3.32 -0.47 -0.04", "O 121 (Ga2Zn) 3.35 -0.37 -0.01", "O 150 (Ga2Zn) 3.40 -0.09 0.05", "Ga 1 (4 O) 3.50 -0.12 0.02", "Zn 59 (4 O) 3.70 0.06 -0.09", "Zn 53 (4 O) 3.91 -0.13 -0.13", "O 106 (Ga3Zn, was Ga2Zn) 3.96 0.28 0.17", "O 75 (GaZn3) 3.98 0.03 -0.04"]}, "initial-state_shifts_in_r²SCAN_of_the_cell's_95_O_other_than_a_hydroxyl's": {"mean_change_from_the_perfect_film_of_the_11_within_4_Å_eV": -0.03, "greatest_eV": {"here": 0.85, "at_the_same_sites_in_the_perfect_film": 0.85}, "number_over_+0.8_eV": {"here": 1, "at_the_same_sites_in_the_perfect_film": 1}}, "rough_addition_to_the_shifts_beside_the_defect_if_it_were_alone,_with_no_background_or_free_carriers,_as_a_point_charge_in_the_film's_calculated_static_permittivity_eV": 0.25, "mean_seconds_for_one_hole_on_16_vCPUs,_with_the_last_two_starting_from_r²SCAN's_orbitals": {"the start in PBEsol": 287, "r²SCAN": 368, "LAK": 334, "HSE06": 3074}, "run_times": ["r²SCAN ground state, with core levels and field gradients, in VASP, 2 runs (168 to 169 atoms): 683 to 736 s each on 16 vCPUs (AMD EPYC).", "single points with a core hole in r²SCAN, then LAK, then HSE06, in VASP, 2 runs (169 atoms): 3,582 to 4,546 s each on 16 vCPUs (AMD EPYC, Intel Xeon).", "LAK ground state, with core levels and field gradients, in VASP (169 atoms): 470 s on 16 vCPUs (Intel Xeon).", "HSE06 ground state, with core levels and field gradients, in VASP (169 atoms): 3,191 s on 16 vCPUs (AMD EPYC)."]}